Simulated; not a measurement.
{"formula": "CaAsO3", "space_group": "P1", "property": "band gap", "method": {"name": "HSE06, without phonons or spin–orbit coupling, but for the values that name the coupling", "program": "dft", "known_error": "In our tests on crystals other than halides to which it gave 4 to 6 eV, HSE06 missed 14 measured band gaps by 0.4 eV on average, nearly always too narrow, and 28 edges of absorption by as much, either way."}, "notes": ["Coordinates of k are in the reciprocal axes of the conventional cell."], "caution": "The crystal's structure or ground state is in some doubt; see the notes after the results.", "values": {"band_gap_eV": 4.26, "gap_type": "indirect", "valence_top_at": "zone-boundary point k = (0, 0.5, 0)", "conduction_bottom_at": "zone-boundary point k = (0, 0, 0.5)", "least_direct_gap_eV": 4.3, "least_direct_gap_at": "zone-boundary point k = (0, 0, 0.5)", "band_gap_with_spin_orbit_eV": 4.26}, "structure": {"cell": {"a": 5.247, "b": 5.549, "c": 6.166, "alpha": 97.09, "beta": 109.64, "gamma": 115.69}, "sites": [["Ca", "1a", 0, 0, 0], ["Ca", "1a", 0.0055, 0.5271, 0.501], ["As", "1a", 0.5275, 0.3075, 0.8396], ["As", "1a", 0.5893, 0.8176, 0.3485], ["O", "1a", 0.2029, 0.9842, 0.7242], ["O", "1a", 0.2243, 0.7757, 0.2443], ["O", "1a", 0.4936, 0.5537, 0.715], ["O", "1a", 0.5543, 0.4218, 0.126], ["O", "1a", 0.796, 0.0756, 0.2496], ["O", "1a", 0.8177, 0.2798, 0.797]], "relaxed_in": "r²SCAN", "starting_structure": "a calculated one from the Alexandria database"}, "ground_state": {"method": "r²SCAN", "program": "dft", "energy_above_hull_meV_per_atom": 116, "band_gap_eV": 3.33, "magnetic_order": "none"}, "notes_on_the_results": {"notes": ["Spin–orbit coupling doesn't change the gap in r²SCAN on this structure, and so is taken not to change HSE06's.", "The remaining notes are on the crystal's structure and ground state.", "The crystal lies 116 meV per atom above another structure of this formula, one built by analogy with a form of MgGeO₃, in space group P-1."]}, "run_times": {"this_property": ["HSE06 single point with band energies (10 atoms, 48 k-points, bands at 7 k-points): 23 s on 16 vCPUs (Intel Xeon).", "r²SCAN+SOC single point with band energies (10 atoms, 72 k-points, with a search for the band edges over many further k-points): 50 s on 16 vCPUs (Intel Xeon).", "Together these used 19 vCPU-minutes.", "Of these, the runs added for a study of the band edges with spin–orbit coupling (methods run: r²SCAN+SOC) used 13 vCPU-minutes.", "A calculation may also rest on runs that weren't added for it."]}}